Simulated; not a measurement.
{"material": "amorphous Al₇₉Na₂₁ oxide", "family": "silicate glasses and oxynitrides", "design": {"base": "Al", "second": "Na", "second_percent": 21, "third": null, "third_percent": 0, "fourth": null, "fourth_percent": 0, "nitrogen": 0}, "nominal_atomic_percent": {"Al": 34.5, "Na": 9.17, "O": 56.33}, "method": "One cell of this glass, which learned potentials quenched from the melt and DFT then relaxed. One cell's values scatter about the glass's. Springs kept the hot anions from pairing. So fast a quench leaves more disorder than a real glass has, and the composition may really crystallise or unmix. VASP then calculated the cells in r²SCAN+rVV10 at one k-point, without spin. A cell counts as relaxed if no force is over 0.15 eV/Å. A learned potential proposes how the ions follow a strain or a field, and directions in which it slides are pinned. That can leave one cell's modulus a fifth too high. The moduli are Voigt's averages, an upper bound. Neighbours are counted within 1.32 times the cation's usual distance to its three nearest anions, and their means are over the cations. The mean bond length averages each kind of bond's median. The formation energy is from the elements' crystals and molecules, whose runs had their own cutoff and k-meshes, with no correction. The electrons' responses are plain r²SCAN's. The spectrum is of independent electrons on a finer mesh, with the empty bands raised by HSE06's shift. Tauc's line is fitted where α is 30,000 to 200,000 per cm, and no gap is given where it ends well below the cells' lowest transitions. The index is at 633 nm, from ε∞ in a finite field, with that spectrum's dispersion.", "check_against_measurements": {"summary": "Against measurements on dense films and bulk glasses of oxides and oxynitrides, this method's mean error, and its root-mean-square error in a change, were: density 1% low and 5% (45 cases); Young's modulus 18% low and 21% (29 cases); index 1% high and 3% (34 cases); dielectric constant κ 3% low and 37% (76 cases); Tauc gap 13% low and 23% (31 cases, and 1 with no value). Over amorphous materials of all sorts, they were 1% high and 2% for 50 bond lengths, and 1% high and 13% for 53 coordination numbers. No formation energy or thermal conductivity was compared.", "properties": {"density": {"bar": "met", "least_change_taken_as_resolved": "12%"}, "Young's modulus": {"bar": "missed, with an error in a change of 21% (23% among films), against a bar of 11% and 64% for predicting no change", "least_change_taken_as_resolved": "26%"}, "refractive index": {"bar": "missed, with an error in a change of 4.1% among films, against a bar of 3.5% and 19% for predicting no change", "least_change_taken_as_resolved": "7%"}, "dielectric constant κ": {"bar": "missed, with an error in a change of 37% (45% among films), against a bar of 15% and 90% for predicting no change", "least_change_taken_as_resolved": "45%"}, "Tauc gap": {"bar": "missed, with an error in a change of 23%, against a bar of 9% and 39% for predicting no change", "least_change_taken_as_resolved": "26%"}, "mean bond length": {"bar": "missed, with an error in a change of 2.7% among films, against a bar of 2% and 22% for predicting no change", "least_change_taken_as_resolved": "4%"}, "mean coordination number": {"bar": "missed, with an error in a change of 13% (15% among films), against a bar of 10% and 69% for predicting no change", "least_change_taken_as_resolved": "17%"}}}, "atoms_in_the_cell": {"Al": 35, "Na": 9, "O": 57}, "density_g_per_cm3": 2.834, "youngs_modulus_gpa": 114.32, "mean_coordination": 4.705, "mean_bond_length_angstrom": 1.987, "formation_energy_ev_per_atom": -3.059, "bulk_modulus_gpa": 80.256, "shear_modulus_gpa": 45.272, "failures": [], "structure_from_the_learned_potential": {"cubic_cell_side_angstrom": 10.661, "positions_angstrom": {"Al": [[3.038, 0.161, 6.338], [0.281, 0.285, 1.439], [2.61, 1.928, 2.387], [5.625, 7.139, 1.62], [10.155, 1.005, 9.212], [4.398, 1.23, 10.563], [9.41, 8.031, 5.19], [5.841, 1.963, 2.538], [0.228, 10.345, 4.531], [6.701, 7.692, 6.96], [4.072, 8.425, 7.815], [7.185, 6.637, 4.401], [2.968, 7.104, 10.544], [5.743, 4.47, 3.645], [6.018, 4.833, 6.75], [1.078, 4.7, 1.262], [6.965, 9.544, 3.095], [5.929, 9.181, 10.658], [9.099, 0.632, 6.335], [2.576, 10.253, 9.57], [1.371, 2.313, 5.302], [2.187, 4.962, 3.797], [4.119, 6.416, 5.297], [0.37, 8.8, 10.047], [2.081, 2.428, 8.434], [1.78, 7.999, 5.535], [7.679, 3.567, 1.327], [9.548, 8.555, 2.301], [5.505, 6.316, 9.319], [6.291, 3.519, 9.399], [8.108, 0.424, 0.808], [0.414, 4.228, 9.199], [6.005, 1.139, 5.068], [9.896, 6.944, 7.662], [9.534, 5.657, 2.959]], "Na": [[9.019, 2.214, 3.73], [6.588, 0.517, 8.206], [4.053, 4.469, 1.033], [2.077, 5.424, 7.034], [3.819, 9.894, 2.192], [1.558, 7.496, 2.332], [8.776, 3.418, 7.486], [8.95, 5.967, 10.418], [3.906, 3.09, 5.646]], "O": [[5.597, 2.66, 4.2], [7.628, 1.189, 5.624], [8.991, 6.325, 4.496], [2.944, 1.384, 9.553], [0.046, 9.185, 1.089], [2.429, 6.754, 4.409], [8.917, 0.837, 8.037], [6.727, 4.949, 5.096], [8.44, 7.591, 6.745], [5.776, 8.833, 7.877], [7.748, 3.926, 10.306], [4.297, 1.636, 1.668], [3.305, 7.682, 6.434], [10.554, 4.134, 0.185], [7.454, 1.782, 1.711], [9.627, 9.778, 5.68], [0.652, 5.424, 2.848], [9.213, 6.945, 1.805], [1.798, 5.962, 0.333], [5.871, 8.881, 1.867], [4.361, 10.085, 10.441], [2.444, 1.609, 4.089], [2.258, 3.661, 2.157], [0.295, 2.458, 8.689], [2.127, 4.117, 8.753], [10.54, 0.584, 3.075], [9.71, 0.954, 0.286], [8.369, 9.882, 2.098], [1.855, 9.81, 5.309], [6.027, 0.306, 3.475], [10.027, 7.759, 9.184], [6.488, 6.185, 7.87], [4.058, 5.047, 3.887], [4.683, 0.556, 5.997], [6.009, 3.748, 2.023], [5.153, 4.76, 9.874], [3.957, 7.165, 9.073], [10.51, 1.464, 5.52], [6.535, 3.456, 7.649], [6.322, 6.196, 2.895], [8.751, 4.165, 2.547], [7.202, 10.241, 10.294], [1.959, 0.671, 1.325], [4.318, 5.124, 6.5], [5.731, 1.955, 9.859], [1.617, 4.017, 5.162], [6.223, 7.38, 10.565], [0.301, 7.448, 6.303], [3.093, 9.883, 7.888], [3.919, 7.086, 1.357], [10.142, 5.255, 8.11], [7.749, 8.404, 4.152], [5.78, 7.291, 5.438], [0.734, 10.403, 9.318], [2.294, 1.753, 6.79], [10.595, 8.578, 3.779], [2.126, 8.615, 10.236]]}}, "structure_relaxed_by_dft": {"cubic_cell_side_angstrom": 10.653, "positions_angstrom": {"Al": [[3.032, 0.164, 6.334], [0.288, 0.289, 1.437], [2.614, 1.933, 2.39], [5.627, 7.133, 1.619], [10.146, 0.999, 9.205], [4.385, 1.232, 10.557], [9.403, 8.026, 5.184], [5.841, 1.964, 2.534], [0.23, 10.337, 4.533], [6.698, 7.696, 6.954], [4.066, 8.423, 7.804], [7.182, 6.634, 4.402], [2.964, 7.096, 10.53], [5.746, 4.471, 3.64], [6.015, 4.824, 6.743], [1.075, 4.695, 1.261], [6.957, 9.535, 3.094], [5.919, 9.173, 10.644], [9.092, 0.629, 6.332], [2.572, 10.242, 9.559], [1.364, 2.319, 5.301], [2.186, 4.964, 3.793], [4.112, 6.405, 5.289], [0.37, 8.789, 10.037], [2.077, 2.427, 8.427], [1.78, 7.99, 5.528], [7.684, 3.561, 1.327], [9.551, 8.552, 2.29], [5.504, 6.316, 9.309], [6.282, 3.514, 9.397], [8.106, 0.42, 0.807], [0.409, 4.223, 9.195], [6.0, 1.141, 5.062], [9.884, 6.931, 7.649], [9.533, 5.652, 2.959]], "Na": [[9.001, 2.181, 3.724], [6.57, 0.526, 8.196], [4.057, 4.494, 1.054], [2.074, 5.421, 7.029], [3.813, 9.908, 2.198], [1.577, 7.497, 2.327], [8.771, 3.385, 7.526], [8.932, 5.977, 10.403], [3.894, 3.087, 5.624]], "O": [[5.604, 2.664, 4.196], [7.625, 1.174, 5.61], [8.985, 6.329, 4.486], [2.937, 1.381, 9.543], [0.056, 9.183, 1.085], [2.43, 6.752, 4.399], [8.903, 0.841, 8.034], [6.724, 4.951, 5.094], [8.434, 7.575, 6.736], [5.769, 8.83, 7.879], [7.745, 3.917, 10.295], [4.295, 1.639, 1.67], [3.297, 7.667, 6.432], [10.542, 4.126, 0.188], [7.454, 1.778, 1.709], [9.625, 9.767, 5.683], [0.656, 5.426, 2.847], [9.217, 6.939, 1.802], [1.786, 5.965, 0.337], [5.859, 8.876, 1.864], [4.352, 10.078, 10.435], [2.448, 1.619, 4.093], [2.262, 3.665, 2.158], [0.292, 2.455, 8.689], [2.123, 4.117, 8.749], [10.528, 0.574, 3.074], [9.706, 0.95, 0.286], [8.36, 9.863, 2.09], [1.856, 9.8, 5.306], [6.022, 0.31, 3.465], [10.022, 7.741, 9.174], [6.478, 6.184, 7.857], [4.056, 5.04, 3.881], [4.678, 0.566, 5.996], [6.012, 3.746, 2.021], [5.153, 4.763, 9.874], [3.959, 7.167, 9.065], [10.504, 1.458, 5.518], [6.525, 3.45, 7.648], [6.326, 6.189, 2.891], [8.749, 4.157, 2.555], [7.191, 10.236, 10.288], [1.962, 0.685, 1.325], [4.314, 5.115, 6.493], [5.722, 1.953, 9.855], [1.617, 4.021, 5.163], [6.223, 7.376, 10.554], [0.302, 7.432, 6.294], [3.084, 9.876, 7.878], [3.925, 7.063, 1.341], [10.123, 5.24, 8.101], [7.734, 8.405, 4.165], [5.77, 7.288, 5.435], [0.732, 10.392, 9.307], [2.286, 1.751, 6.786], [10.587, 8.571, 3.775], [2.126, 8.607, 10.227]]}}, "run_times": ["melt and quench on the learned potential PET-MAD-S 1.6 (with VASP's single points, to correct its pressure), 6 runs (100 to 101 atoms): 4,866 to 6,395 s each on 4 vCPUs (AMD EPYC, Intel Xeon).", "r²SCAN+rVV10 relaxation in VASP, 6 runs (100 to 101 atoms): 320 to 614 s each on 16 vCPUs (AMD EPYC, Intel Xeon).", "r²SCAN response to a field in VASP, 4 runs (100 to 101 atoms): 1,049 to 1,581 s each on 16 vCPUs (AMD EPYC).", "r²SCAN+rVV10 force constants in VASP, 4 runs (100 to 101 atoms): 866 to 1,132 s each on 16 vCPUs (AMD EPYC).", "r²SCAN+rVV10 elastic constants in VASP, 6 runs (100 to 101 atoms): 1,191 to 2,320 s each on 16 vCPUs (AMD EPYC, Intel Xeon).", "HSE06 levels in VASP, 4 runs (100 to 101 atoms): 139 to 165 s each on 16 vCPUs (AMD EPYC).", "r²SCAN optical spectrum in VASP, 4 runs (100 to 101 atoms): 482 to 588 s each on 16 vCPUs (AMD EPYC)."]}